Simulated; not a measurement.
{"formula": "Zn2GeO4", "space_group": "Fd-3m", "property": "Bader charges", "method": {"name": "r²SCAN, with Bader's analysis of the density", "program": "our DFT code", "known_error": "In our tests on over 100 crystals, our DFT code's and VASP's mean charges of an element differed by 0.01 e in the median, and by about 0.3 e at most, in perchlorates, where our DFT code's match a calculation with all the electrons."}, "notes": ["A Bader charge is not an oxidation state: in a salt it's usually smaller, and in an alloy it also counts how the atoms share the space.", "Our own script averages the atoms' charges, and gives any maximum of the density on a bond between two like atoms of a non-metal or metalloid to those atoms.", "The remaining notes are on the crystal's structure and ground state.", "The gap of an oxide of Zn, Cd, In or tetravalent Sn in r²SCAN is often half the real one."], "caution": "The crystal's structure or ground state is in some doubt; see the notes after the results.", "structure": {"origin_choice": 2, "cell": {"a": 8.329}, "sites": [["Zn", "16c", 0, 0, 0], ["Ge", "8b", 0.375, 0.375, 0.375], ["O", "32e", 0.2514, 0.2514, 0.2514]], "relaxed_in": "r²SCAN", "starting_structure": "a calculated one from the Open Quantum Materials Database"}, "values": {"mean_charges_e": {"Zn": 1.39, "Ge": 2.43, "O": -1.3}, "mean_basin_volumes_Å3": {"Zn": 8.3, "Ge": 7.9, "O": 11.9}}, "ground_state": {"method": "r²SCAN", "program": "our DFT code", "energy_above_hull_meV_per_atom": 44, "magnetic_order": "none"}, "notes_on_the_results": {"notes": ["The remaining notes are on the crystal's structure and ground state.", "The crystal lies 44 meV per atom above another structure of this formula, one from Alexandria in space group P4_122.", "Another structure of this formula, a measured one (COD 9014631) in space group R-3, lies 36 meV per atom below the crystal."]}, "run_times": {"this_property": ["Our DFT code, r²SCAN single point with Bader charges (14 atoms, 7×7×7 k-mesh): 11 s on 4 vCPUs (AMD EPYC)."]}}